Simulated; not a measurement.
{"formula": "RbSbS2", "space_group": "P-1", "property": "large polarons", "method": {"name": "r²SCAN+rVV10, by Fröhlich's model and Feynman's solution of it, from the band masses, the Born charges and the vibrations at Γ, with the response to a field in r²SCAN", "program": "dft", "known_error": "In our tests on six simple semiconductors and halides, the electrons' coupling lay within 20% of the value that follows from measurements in five (listed by Devreese, arXiv:cond-mat/0004497) and was half of it in CuCl (whose measured phonon we took from memory), and holes, edges of d or f bands and compounds of Pb, Bi or Po weren't tested."}, "notes": ["Spin–orbit coupling is left out. Where an edge is made of the levels of Sb, other than s levels, it can change that carrier's mass severalfold, and the other values change with the mass.", "Masses are in electron masses, at the polar phonons' energy from each band edge, and α is the Fröhlich coupling. The model leaves out short-range forces, which can trap a carrier whatever its α.", "Here k is in the reciprocal vectors of the cell that is given.", "The remaining notes are on the crystal's structure and ground state.", "A measured crystal that otherwise matches it is reported with a distortion to a lower symmetry, which the calculated one lacks.", "The gap in r²SCAN+rVV10 is typically 20 to 30% too narrow, by our tests."], "caution": "Some of these results are doubtful; see the notes after them.", "structure": {"cell": {"a": 6.45, "b": 6.467, "c": 12.095, "alpha": 101.11, "beta": 99.47, "gamma": 103.97}, "sites": [["Rb", "2i", 0.1702, 0.4361, 0.3466], ["Rb", "2i", 0.2118, 0.8907, 0.0778], ["Sb", "2i", 0.2843, 0.9877, 0.5868], ["Sb", "2i", 0.3051, 0.4161, 0.8463], ["S", "2i", 0.2611, 0.0235, 0.8179], ["S", "2i", 0.2915, 0.3754, 0.6239], ["S", "2i", 0.3056, 0.4226, 0.0922], ["S", "2i", 0.3285, 0.983, 0.3665]], "relaxed_in": "r²SCAN+rVV10", "starting_structure": "a calculated one from the Materials Project"}, "values": {"electron_frohlich_coupling": 3.6, "electron_polaron_binding_meV": 82, "electron_polaron_mass_m_e": null, "hole_frohlich_coupling": 6.8, "hole_polaron_binding_meV": null, "hole_polaron_mass_m_e": null, "mean_longitudinal_polar_phonon_meV": 21}, "ground_state": {"method": "r²SCAN+rVV10", "program": "dft", "energy_above_hull_meV_per_atom": 0, "magnetic_order": "none"}, "notes_on_the_results": {"notes": ["ε∞ is 5.17 and ε₀ is 19.4, and 1/ε∞ − 1/ε₀, as a mean over directions, is 0.124. The longitudinal polar modes that screen most lie between 5 and 43 meV. One mean stands for them only roughly.", "Electrons, at a point near k = (0.14, −0.48, 0.26): the conductivity mass is 0.70, and α uses ⟨√m⟩² = 1.2. Summed over the polar modes, α is 3.60, and with a mean phonon of 22 meV the length √(ħ/2mω) is 12.2 Å. The polaron is bound by 82.1 meV, and its mass is 3.6. With the band's anisotropy, the coupling is taken to add to the polaron's mass as α = 5.52 would in a round band. By direction and band, the masses run from about 0.27 to 4.7 or more, so one mass stands for them only roughly. The polaron's mass counts as no value, since at so strong a coupling it rises steeply with any error in α, and the carrier may trap itself. Another valley at a point near k = (0.49, −0.09, 0.12), 0.07 eV further from the gap, is left out.", "Holes, at the zone-boundary point k = (0.5, 0, 0): the conductivity mass is 4.0, and α uses ⟨√m⟩² = 4.3. Summed over the polar modes, α is 6.80, and with a mean phonon of 21 meV the length √(ħ/2mω) is 6.5 Å. The polaron is bound by 165 meV, and its mass is 85. With the band's anisotropy, the coupling is taken to add to the polaron's mass as α = 7.49 would in a round band. By direction and band, the masses run from about 2.5 to 8.8 or more, so one mass stands for them only roughly. The polaron's binding and mass count as no value, since so strongly coupled a carrier may well trap itself and hop, which a large polaron's model doesn't describe.", "The remaining notes are on the crystal's structure and ground state.", "Only estimates put some other structures of this formula higher, so one may still be lower. They rest partly on a stored DFT result in the DFT code's r²SCAN, shifted by a fit to the scale of the DFT code's r²SCAN+rVV10, and partly on a structure that a learned potential relaxed, and DFT didn't."]}, "run_times": {"this_property": ["r²SCAN+rVV10 finite-difference Γ-point phonons with their ground state (16 atoms, 40 k-points): 8.0 min on 16 vCPUs (Intel Xeon).", "r²SCAN DFPT permittivity and Born charges with their ground state (16 atoms, 40 k-points, further k-points of its own for the field's response): 21 s on 16 vCPUs (AMD EPYC).", "r²SCAN+rVV10 single point with band energies, 4 runs (16 atoms, 24 k-points): from 5 s (bands at 30 k-points) to 46 s (bands at 393 k-points) on 16 vCPUs, summing to 77 s.", "r²SCAN+rVV10 single point with band energies, 2 runs (16 atoms, 24 k-points, bands at 1 k-point): 17 s each on 4 vCPUs (Intel Xeon).", "Together these used 2.6 vCPU-hours."]}}